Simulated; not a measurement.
{"formula": "Ca2RuCu3Ga4", "space_group": "P-4m2", "property": "electric field gradients and quadrupole couplings", "method": {"name": "r²SCAN", "program": "dft", "known_error": "In our tests on 74 crystals, 83 quadrupole couplings of various elements lay typically 10% from the measured ones, and within 25% four times in five, though small ones can be far off."}, "notes": ["The gradients are for atoms at rest. Vzz is the tensor's principal value of largest size. A coupling is the size of eQVzz/h, for the isotope's tabulated quadrupole moment Q (Stone, IAEA, INDC(NDS)-0833, 2021). A site's number counts its element's sites in the structure's order."], "caution": "Some of these results are doubtful; see the notes after them.", "structure": {"cell": {"a": 4.047, "c": 10.604}, "sites": [["Ca", "2g", 0, 0.5, 0.2529], ["Ru", "1a", 0, 0, 0], ["Cu", "1b", 0.5, 0.5, 0], ["Cu", "2g", 0, 0.5, 0.6359], ["Ga", "1c", 0.5, 0.5, 0.5], ["Ga", "1d", 0, 0, 0.5], ["Ga", "2g", 0, 0.5, 0.8684]], "relaxed_in": "r²SCAN", "starting_structure": "a calculated one from the Alexandria database"}, "values": {"sites": {"Ca": {"Vzz_1e21_V_per_m2": -0.22, "asymmetry": 0.11, "isotope": "43Ca", "quadrupole_coupling_size_MHz": 0.221, "highest_NQR_line_MHz": 0.047}, "Ru": {"Vzz_1e21_V_per_m2": null}, "Cu1": {"Vzz_1e21_V_per_m2": 3.57, "asymmetry": 0.0, "Vzz_axis": "along c", "isotope": "63Cu", "quadrupole_coupling_size_MHz": 19.0, "highest_NQR_line_MHz": 9.5}, "Cu2": {"Vzz_1e21_V_per_m2": -1.59, "asymmetry": 0.06, "Vzz_axis": "along c (towards a neighbouring Ga)", "isotope": "63Cu", "quadrupole_coupling_size_MHz": 8.48, "highest_NQR_line_MHz": 4.24}, "Ga1": {"Vzz_1e21_V_per_m2": -4.3, "asymmetry": 0.0, "isotope": "69Ga", "quadrupole_coupling_size_MHz": 17.8, "highest_NQR_line_MHz": 8.88}, "Ga2": {"Vzz_1e21_V_per_m2": -5.03, "asymmetry": 0.0, "isotope": "69Ga", "quadrupole_coupling_size_MHz": 20.8, "highest_NQR_line_MHz": 10.4}, "Ga3": {"Vzz_1e21_V_per_m2": 7.03, "asymmetry": 0.01, "isotope": "69Ga", "quadrupole_coupling_size_MHz": 29.1, "highest_NQR_line_MHz": 14.5}}}, "ground_state": {"method": "r²SCAN", "program": "dft", "energy_above_hull_meV_per_atom": 23, "magnetic_order": "none"}, "notes_on_the_results": {"notes": ["In 10²¹ V/m², Vzz comes out as −0.01 (asymmetry 0.00) at Ru. That isn't given as a value, since it changes much with the k-points.", "By Löwdin's projections, Cu1's d orbitals hold 9.69 electrons, and dxy + dx²−y² − (dxz + dyz)/2 − dz² is −0.03, with z along the axis of Vzz; Cu2's d orbitals hold 9.71 electrons, and dxy + dx²−y² − (dxz + dyz)/2 − dz² is −0.01, with z along the axis of Vzz. These counts move charge from anions to cations, so they compare only between sites with like neighbours, and to about 0.03 electron. A positive imbalance makes Vzz more positive, but uneven p orbitals, which aren't counted, often outweigh it.", "At Ca, Ga1, Ga2 and Ga3, a coarser mesh of k-points may change the gradient by up to a quarter, or by 0.04 × 10²¹ V/m² where it is small."]}, "run_times": {"this_property": ["r²SCAN single point with electric field gradients (10 atoms, 2,250 k-points): 36 s on 16 vCPUs (AMD EPYC).", "r²SCAN single point with electric field gradients (10 atoms, 1,024 k-points): 50 s on 4 vCPUs (AMD EPYC).", "r²SCAN single point (10 atoms, 486 k-points): 47 s on 4 vCPUs (AMD EPYC).", "Together these used 16 vCPU-minutes."]}}